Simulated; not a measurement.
{"formula": "InMoF6", "space_group": "Fm-3m", "property": "relaxed structure and formation energy", "method": {"name": "r²SCAN+U (U = 2.7 eV on Mo)", "program": "dft", "known_error": "On oxides and halides with a U in our tests, it missed measured formation enthalpies by 0.03 eV per atom and volumes by 1% on average. Its competing phases and elements may have used one too. Put on one zero, their energies agreed within 0.13 meV per atom in nine of ten, but about one magnetic run in fifty ended in another state."}, "notes": ["A learned potential took the relaxation's first steps, and DFT finished it. No distortion of lower symmetry was looked for, except any that an order of spins or orbitals brings, so the crystal may be unstable against one.", "The hull is built from a list of measured and predicted phases of these elements, in the same method. Most of those were relaxed by a learned potential and then loosely by DFT, which in a few left the potential's cell as it was.", "The energies of the metals with a U, and of O₂, F₂ and Cl₂, each have a shift that is fitted to measured formation enthalpies.", "In our tests on fluorides of Cr and Co, the method favoured the metal's higher valence by about 0.2 eV per metal atom, which bears on the energy above the hull.", "The formation energy is relative to tetragonal In, Mo's fitted energy and F₂'s fitted energy.", "Our list of phases has no other structure of this formula, so none was compared.", "The gap in r²SCAN+U may be too narrow, but a U on Mo or W can also open a gap in a crystal that is really a metal.", "r²SCAN+U can choose the wrong magnetic order, or give one to a crystal that really has none."], "caution": "Some of these results are doubtful; see the notes after them.", "structure": {"cell": {"a": 8.253}, "sites": [["In", "4a", 0, 0, 0], ["Mo", "4b", 0.5, 0.5, 0.5], ["F", "24e", 0.2502, 0, 0]], "relaxed_in": "r²SCAN+U (U = 2.7 eV on Mo)", "before_relaxation": {"source": "a calculated one from the Alexandria database", "space_group": "Fm-3m", "cell": {"a": 8.382}, "sites": [["In", "4a", 0, 0, 0], ["Mo", "4b", 0.5, 0.5, 0.5], ["F", "24e", 0.2496, 0, 0]]}}, "values": {"formation_energy_eV_per_atom": -2.778, "energy_above_hull_meV_per_atom": 29, "band_gap_eV": 3.17, "gap_is_direct": true, "least_direct_gap_eV": 3.17, "density_g_per_cm3": 3.84, "volume_Å3_per_atom": 17.57, "magnetic_order": "ferromagnetic", "kind_of_order_is_decided_in_this_method": false, "net_moment_μB_per_formula_unit": 3.0, "dimensions_of_bonding": 3, "is_polar": false, "nearest_neighbours_Å": {"Mo–F": 2.06, "In–F": 2.07}, "neighbours": {"In": "6 F at 2.07 Å [InF₆ octahedron]", "Mo": "6 F at 2.06 Å [MoF₆ octahedron]", "F": "1 Mo at 2.06 Å and 1 In at 2.07 Å (Mo–F–In 180°)"}, "lowest_mixture_of_other_formulas": [{"formula": "InF3", "space_group": "R-3c", "share_of_atoms": 0.5, "formation_energy_eV_per_atom": -2.82, "structure_is_from": "the Materials Project"}, {"formula": "MoF3", "space_group": "R-3c", "share_of_atoms": 0.5, "formation_energy_eV_per_atom": -2.795, "structure_is_from": "the Materials Project"}], "energy_above_that_mixture_meV_per_atom": 29}, "notes_on_the_results": {"notes": ["Another state ties with parallel spins, which are shown by convention.", "The lowest orders that were compared lie within 1 meV per magnetic atom of each other, so in this method the crystal would order only below about 10 K, if at all, unless other pairs of spins couple more strongly.", "Through its 6 F, In shares corners with 6 Mo. Through its 6 F, Mo shares corners with 6 In.", "The relaxed crystal is itself among the listed phases, one from Alexandria.", "The magnetic order is undecided, since the lowest states are too close to rank with confidence.", "The gap depends on the order: in r²SCAN+U and on the same k-points, another state, with opposed spins and no net moment, has a gap that is 0.14 eV wider.", "Occupations of the d shells' natural orbitals, out of 1 for each spin, with U = 2.7 eV on Mo: Mo, majority 0.98 × 3, 0.21 × 2 and minority 0.19 × 2, 0.08 × 3.", "The band gap is direct, at X. Both edges of the gap belong to the majority spin."]}, "run_times": {"relaxation_and_ground_state": ["The learned potential PET-MAD, first guess at the structure, which DFT may not use (8 atoms): 17 s on 4 vCPUs (AMD EPYC).", "r²SCAN+U single point, 6 runs (spin-polarised): from 7 s (8 atoms, 4×4×4 k-mesh) to 15 s (8 atoms, 7×7×7 k-mesh) on 4 vCPUs (AMD EPYC), summing to 61 s.", "r²SCAN+U single point (16 atoms, 216 k-points, spin-polarised): 10 s on 16 vCPUs (AMD EPYC).", "r²SCAN+U relaxation (8 atoms, 4×4×4 k-mesh, spin-polarised, 5 steps): 10 s on 4 vCPUs (AMD EPYC).", "r²SCAN+U single point (8 atoms, 4×4×4 k-mesh, light settings): 5 s on 4 vCPUs (AMD EPYC).", "r²SCAN+U single point with band energies, 3 runs (8 atoms, 432 k-points, spin-polarised): from 11 s (bands at 32 k-points) to 11 s (bands at 21 k-points) on 4 vCPUs (AMD EPYC), summing to 33 s.", "Together these used 11 vCPU-minutes."]}}